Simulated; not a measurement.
{"title": "Ga(C₂H₅)₃(g) + H* → Ga(C₂H₅)₂* + C₂H₆(g), at a surface N adatom on H-covered AlN(0001)-2×2 with N adatoms", "sort": "exchange with a surface group", "process": "epitaxy on AlN from the vapour, or its doping, pretreatment or contamination", "equation": "Ga(C₂H₅)₃(g) + H* → Ga(C₂H₅)₂* + C₂H₆(g)", "surface": "H-covered AlN(0001)-2×2 with N adatoms: the face that ends in Al, with one adatom over a hollow and one rest atom in each 2×2 unit. Each dangling bond bears H. The site is a surface N atom. In the equation, * marks a group on the surface.", "molecules": ["triethylgallium"], "series": [{"series": "exchange with a surface group, as the reaction changes (crystal: AlN; face: (0001)-2×2 with N adatoms; cover of the other sites: H; at a surface N adatom)", "what_changes": "the reaction", "here": "Ga(C₂H₅)₃(g) + H* → Ga(C₂H₅)₂* + C₂H₆(g)"}, {"series": "exchange with a surface group, as the crystal changes (reaction: Ga(C₂H₅)₃(g) + H* → Ga(C₂H₅)₂* + C₂H₆(g); face: (0001)-2×2 with N adatoms; cover of the other sites: H; at a surface N adatom)", "what_changes": "the crystal", "here": "AlN"}, {"series": "exchange with a surface group, as the face changes (reaction: Ga(C₂H₅)₃(g) + H* → Ga(C₂H₅)₂* + C₂H₆(g); crystal: AlN; cover of the other sites: H)", "what_changes": "the face", "here": "(0001)-2×2 with N adatoms, at a surface N adatom"}], "method": {"slab": "The slab has 8 atomic layers, and was built at the bulk's r²SCAN+rVV10 lattice constants. Its lowest two layers are held, as is the underside's ending of H on three dangling bonds in four and BF₃ on the fourth. The top's reconstruction and cover were chosen, and weren't tested against others. For this record DFT relaxed all but the 45 held atoms of the slab's 126 (Al₄₈B₃N₅₁H₁₅F₉), in a periodic cell of 10.75 by 10.75 Å at 120° (1.00 nm²) that is 30 Å high.", "dft": "Plane-wave PAW DFT in our DFT code, with a cutoff of 570 eV (around which the plane waves fade out), a 2×2 mesh of k-points shifted from Γ by 0.5 and 0.5 of a step, Gaussian smearing of 0.02 eV and a dipole correction. Each gas is one molecule in a box, at the same cutoff. Structures were converged on r²SCAN+rVV10's own forces, to 0.03 eV/Å unless a doubt says otherwise, by our optimiser, in which a learned potential only chooses the next point. Each energy is then a single point with a search for lower electronic states, magnetic ones included. The values in HSE06-D3(BJ), rev-vdW-DF2, RPBE and ωB97M-V are such single points on r²SCAN+rVV10's structures, and not those methods' own minima or saddles. RPBE has no dispersion term, so can put a state that dispersion binds, as it does a large adsorbed molecule, far too high.", "search": "Paths were searched with the potential PET-MAD (PET-MAD-S 1.6, learned from r²SCAN without spin), with D3(BJ) added. From 1 choice of reacting atoms it relaxed 112 poses with the bonds half made, tried to climb from 20 of them to saddles, and drove the bonds from 10 other starts, and found 26 paths, repeats included. 3 of the lowest paths were then tried in DFT. The record gives one that runs downhill from the gas if there is one, and otherwise the lowest, preferring those without side reactions. Each saddle has a negative curvature in DFT, and was followed down on both sides. A lower path, or another reaction altogether, may exist. Any barrier between the gas and the path's start wasn't searched for in DFT.", "zero_point_terms": "They are harmonic, from the vibrations of 19 atoms at and around the reacting bonds, with all the others held. Each is for r²SCAN+rVV10's own states, and needn't suit a method whose value is between others. None is given for a value whose free molecule isn't wholly among those atoms.", "warnings": "The optimiser's points go through the program's interface for dynamics, which can warn of a trajectory's energy whenever the search jumps to an unrelated structure. A real change of electronic state at a given structure shows against its single point, and is then listed as a doubt."}, "known_errors": ["This sort of step hasn't been checked against measurements. Where 17 of our saddles' energies from the gas were set against experiments, mostly for small molecules on silicon and metals, r²SCAN+rVV10 was off by 0.38 eV on average (70% of their mean size), and too low in 16. On the same structures the error was 0.30 eV (55%) in rev-vdW-DF2, 0.28 eV (51%) in RPBE.", "In 94 random steps of this kind, a second search with two to four times the tries found a path more than 0.1 eV lower, or one with no barrier, in 6, where barriers averaged 1.0 eV. Six slower ones hadn't ended, and neither search can find a mechanism that wasn't among its routes.", "On our structures, mostly of non-metals, VASP's single points repeated 133 of r²SCAN+rVV10's barriers to 0.008 eV on average (1% of their mean size), and 159 reaction energies to 0.012 eV (1%). A finer k-mesh moved such values by under 0.01 eV on average (under 1%), and by 0.17 eV at most.", "Energies are electronic ones, extrapolated to no smearing, with no zero-point, thermal or entropy terms and no spin–orbit coupling. They hold for this slab and coverage, and the slab's size wasn't varied for this case."], "doubts": ["Some of these results are doubtful; see the notes after them."], "reacting_bonds": {"site_and_mechanism": "the molecule's C atom bonds to the surface group's H atom, and the rest of the molecule stays on the surface", "bonds_to_form": ["C128–H125"], "bonds_to_break": ["Ga127–C128", "N119–H125"], "pairs_that_the_search_drew_together": ["Ga127–N119"]}, "outcome": "One saddle was found on the path.", "values": [{"quantity": "barrier, for a later part of the step", "definition": "The energy of the saddle less that of the path's start.", "eV": {"r²SCAN+rVV10": 1.4, "HSE06-D3(BJ)": 1.47, "rev-vdW-DF2": 1.32, "RPBE": 1.31, "ωB97M-V": 1.56}, "agreement": "The slab's 4 methods with dispersion span 0.24 eV, or 17% of r²SCAN+rVV10's value.", "zero_point_term_to_add_eV": {"r²SCAN+rVV10": -0.11}}, {"quantity": "saddle's energy from the gas, for a later part of the step", "definition": "The energy of the saddle less that of the reactants apart. It's negative where the saddle lies below the gas's level.", "eV": {"r²SCAN+rVV10": -0.91, "HSE06-D3(BJ)": -1.14, "rev-vdW-DF2": -0.7, "RPBE": 0.72, "ωB97M-V": -0.84}, "agreement": "The slab's 4 methods with dispersion agree on the sign, and span 0.44 eV, or 48% of r²SCAN+rVV10's value. RPBE, without dispersion, has the opposite sign to r²SCAN+rVV10."}, {"quantity": "reverse barrier, for a part of the step", "definition": "The energy of the saddle less that of the path's end.", "eV": {"r²SCAN+rVV10": 0.71, "HSE06-D3(BJ)": 0.68, "rev-vdW-DF2": 0.76, "RPBE": 0.96, "ωB97M-V": 0.91}, "agreement": "The slab's 4 methods with dispersion span 0.23 eV, or 32% of r²SCAN+rVV10's value.", "zero_point_term_to_add_eV": {"r²SCAN+rVV10": -0.1}}, {"quantity": "adsorption energy", "definition": "The energy of the adsorbed complex less that of the reactants apart. It's negative where the gas binds, before it reacts. Only places near the reacting sites were searched.", "eV": {"r²SCAN+rVV10": -1.21, "HSE06-D3(BJ)": -1.4, "rev-vdW-DF2": -1.03, "RPBE": 0.14, "ωB97M-V": -1.23}, "agreement": "The slab's 4 methods with dispersion agree on the sign, and span 0.37 eV, or 31% of r²SCAN+rVV10's value. RPBE, without dispersion, has the opposite sign to r²SCAN+rVV10."}, {"quantity": "reaction energy", "definition": "The energy of the products apart less that of the reactants apart. It's negative where the step releases energy. The surface after was relaxed from this path's end, and may not be in its lowest form.", "eV": {"r²SCAN+rVV10": -1.24, "HSE06-D3(BJ)": -1.39, "rev-vdW-DF2": -1.13, "RPBE": -0.46, "ωB97M-V": -1.31}, "agreement": "The slab's 4 methods with dispersion agree on the sign, and span 0.26 eV, or 21% of r²SCAN+rVV10's value. RPBE, without dispersion, has the same sign as r²SCAN+rVV10."}, {"quantity": "reaction energy before anything leaves", "definition": "The energy of the path's end less that of the reactants apart.", "eV": {"r²SCAN+rVV10": -1.62, "HSE06-D3(BJ)": -1.82, "rev-vdW-DF2": -1.46, "RPBE": -0.25, "ωB97M-V": -1.75}, "agreement": "The slab's 4 methods with dispersion agree on the sign, and span 0.36 eV, or 22% of r²SCAN+rVV10's value. RPBE, without dispersion, has the same sign as r²SCAN+rVV10."}, {"quantity": "desorption energy of what leaves", "definition": "The energy of the products apart less that of the path's end. It includes the surface's relaxation afterwards, and no barrier to it was searched for.", "eV": {"r²SCAN+rVV10": 0.38, "HSE06-D3(BJ)": 0.43, "rev-vdW-DF2": 0.32, "RPBE": -0.22, "ωB97M-V": 0.44}, "agreement": "The slab's 4 methods with dispersion agree on the sign, and span 0.12 eV, or 32% of r²SCAN+rVV10's value. RPBE, without dispersion, has the opposite sign to r²SCAN+rVV10.", "zero_point_term_to_add_eV": {"r²SCAN+rVV10": -0.03}}], "notes": ["No rate is given, since the barrier or the vibrations that were calculated don't support one."], "states": {"about": "All of these are r²SCAN+rVV10's, unless a key names another method. An atom's number is its place in the cell, and a bonded neighbour is any atom within about 1.3 times the sum of the covalent radii, which at a saddle can be a mere contact. Energies count from the surface before the step, with any arriving gas far away. An imaginary wavenumber is from DFT's curvature along a direction that the optimiser's model gave, so its size is a lower limit. Stiff vibrations are the harmonic ones above 1300 cm⁻¹, of the atoms around the reacting bonds alone. A slab's gap and edges are those of the whole thin slab at its k-points, surface states and underside included, so they aren't the material's own. Those points omit Γ, so they can overstate even the slab's gap, and serve only to compare states. Where a molecule has no bound empty level, its LUMO is a state of its box. The dipole is the whole cell's, and is positive where its positive end is on top.", "in_order": [{"state": "the surface before the step", "is": "a minimum", "lengths_Å": {"N119–H125": 1.01}, "stiff_vibrations_per_cm": [3554], "bonded_neighbours_Å": {"N119": "H125 1.01, Al10 1.99, Al7 2.00, Al6 2.00", "H125": "N119 1.01"}, "bader_charges_e": {"N119": -1.99, "H125": 0.37}, "gap_eV": {"r²SCAN+rVV10": 4.36, "HSE06-D3(BJ)": 5.11}, "band_edges_from_the_vacuum_eV": {"r²SCAN+rVV10": {"highest_filled": -6.33, "lowest_empty": -1.97}, "HSE06-D3(BJ)": {"highest_filled": -6.86, "lowest_empty": -1.75}}, "dipole_e_Å": 1.11}, {"state": "the arriving gas", "is": "a molecule of GaC₆H₁₅", "lengths_Å": {"Ga127–C128": 1.97}, "bonded_neighbours_Å": {"Ga127": "C128 1.97, C135 1.97, C142 1.97", "C128": "H133 1.10, H134 1.10, C129 1.53, Ga127 1.97"}, "bader_charges_e": {"Ga127": 1.27, "C128": -0.36}, "homo_lumo_gap_eV": {"r²SCAN+rVV10": 4.67, "HSE06-D3(BJ)": 5.41}}, {"state": "the adsorbed complex", "is": "a minimum off the path, the lowest that was found with the gas whole and none of the step's bonds parted, which may lie at another site", "energy_eV": -1.21, "lengths_Å": {"Ga127–C128": 2.01, "Ga127–H124": 1.77, "Ga127–Al12": 3.35}, "bonded_neighbours_Å": {"Al12": "H124 1.67, N22 1.84, N23 1.84, N14 1.84", "H124": "Al12 1.67, Ga127 1.77", "Ga127": "H124 1.77, C135 1.99, C142 2.00, C128 2.01", "C128": "H134 1.10, H133 1.10, C129 1.54, Ga127 2.01"}, "bader_charges_e": {"Al12": 2.47, "H124": -0.71, "Ga127": 1.27, "C128": -0.34, "sum over the atoms from the gas": -0.16}, "gap_eV": {"r²SCAN+rVV10": 3.58, "HSE06-D3(BJ)": 4.33}, "dipole_e_Å": 0.92, "other_bonds_since_the_reactants": "H124–Ga127 formed"}, {"state": "the path's start", "is": "a minimum", "energy_eV": -2.31, "lengths_Å": {"C128–H125": 2.49, "Ga127–C128": 4.85, "N119–H125": 1.02, "Ga127–N119": 1.97}, "bonded_neighbours_Å": {"N119": "H125 1.02, Ga127 1.97, Al10 1.97, Al7 1.97", "H125": "N119 1.02", "Ga127": "H124 1.75, N119 1.97, C142 1.98, C135 1.98", "C128": "H134 1.11, H133 1.11, C129 1.53, Al6 2.02"}, "bader_charges_e": {"N119": -1.84, "H125": 0.38, "Ga127": 1.35, "C128": -0.62, "sum over the atoms from the gas": -0.32}, "gap_eV": {"r²SCAN+rVV10": 4.09, "HSE06-D3(BJ)": 4.85}, "dipole_e_Å": 1.07, "other_bonds_since_the_reactants": "Al6–C128 and H124–Ga127 formed, and Al6–N119 parted"}, {"state": "the saddle", "is": "a saddle", "energy_eV": -0.91, "lengths_Å": {"C128–H125": 1.25, "Ga127–C128": 4.06, "N119–H125": 1.57, "Ga127–N119": 1.88}, "angles_deg": {"Ga127–C128–H125": 29, "N119–H125–C128": 171}, "imaginary_wavenumber_per_cm": 543, "bonded_neighbours_Å": {"N119": "Ga127 1.88, Al10 1.92, Al7 1.92", "H125": "C128 1.25, Al6 1.95", "Ga127": "N119 1.88, C142 1.98, C135 1.99", "C128": "H134 1.10, H133 1.10, H125 1.25, C129 1.53, Al6 2.24"}, "bader_charges_e": {"N119": -2.04, "H125": 0.24, "Ga127": 1.36, "C128": -0.43}, "gap_eV": {"r²SCAN+rVV10": 3.29, "HSE06-D3(BJ)": 4.05}, "dipole_e_Å": 1.07, "other_bonds_since_the_reactants": "Al6–H125 and Al6–C128 formed, and Al6–N119 parted"}, {"state": "the path's end", "is": "a minimum", "energy_eV": -1.62, "lengths_Å": {"C128–H125": 1.09, "Ga127–C128": 4.1, "N119–H125": 3.84, "Ga127–N119": 1.86}, "bonded_neighbours_Å": {"N119": "Ga127 1.86, Al10 1.99, Al7 2.00, Al6 2.01", "H125": "C128 1.09", "Ga127": "N119 1.86, C142 1.97, C135 1.98", "C128": "H133 1.09, H134 1.09, H125 1.09, C129 1.52"}, "bader_charges_e": {"N119": -2.15, "H125": -0.02, "Ga127": 1.38, "C128": 0.03}, "gap_eV": {"r²SCAN+rVV10": 3.95, "HSE06-D3(BJ)": 4.71}, "dipole_e_Å": 1.25}, {"state": "the surface after the step", "is": "a minimum", "lengths_Å": {"Ga127–N119": 1.86}, "stiff_vibrations_per_cm": [1435, 1441, 3009, 3013, 3047, 3055], "bonded_neighbours_Å": {"N119": "Ga127 1.86, Al10 1.99, Al7 2.00, Al6 2.02", "Ga127": "N119 1.86, C142 1.97, C135 1.97"}, "bader_charges_e": {"N119": -2.16, "Ga127": 1.37}, "gap_eV": {"r²SCAN+rVV10": 3.87, "HSE06-D3(BJ)": 4.62}, "band_edges_from_the_vacuum_eV": {"r²SCAN+rVV10": {"highest_filled": -5.64, "lowest_empty": -1.77}, "HSE06-D3(BJ)": {"highest_filled": -6.18, "lowest_empty": -1.55}}, "dipole_e_Å": 1.2}, {"state": "the leaving gas", "is": "a molecule of C₂H₆", "lengths_Å": {"C128–H125": 1.09}, "bonded_neighbours_Å": {"H125": "C128 1.09", "C128": "H133 1.09, H125 1.09, H134 1.09, C129 1.52"}, "bader_charges_e": {"H125": -0.02, "C128": 0.06}, "homo_lumo_gap_eV": {"r²SCAN+rVV10": 8.37, "HSE06-D3(BJ)": 8.78}}]}, "structures": {"about": "Positions in Å of the reacting groups and the atoms that hold them, with the vacuum along +z. The slab is periodic in its plane, so two bonded atoms may be printed a cell apart. The minima and saddles are r²SCAN+rVV10's.", "the path's start": "Al6 3.63 3.03 16.26; Al7 1.06 4.73 16.15; Al10 3.44 6.11 16.15; N119 2.28 5.36 17.56; H124 0.95 7.84 17.56; H125 2.68 4.69 18.21; Ga127 1.42 6.66 18.77; C128 3.91 2.53 18.20; C129 3.53 3.20 19.52; H130 3.87 2.61 20.38; H131 3.99 4.19 19.62; H132 2.45 3.30 19.62; H133 3.50 1.51 18.22; H134 5.01 2.37 18.22; C135 -0.32 6.03 19.46; C136 -0.99 7.07 20.36; H137 -1.98 6.76 20.70; H138 -0.39 7.26 21.26; H139 -1.10 8.03 19.85; H140 -0.99 5.75 18.64; H141 -0.14 5.10 20.02; C142 2.72 7.55 19.96; C143 4.13 7.76 19.41; H144 4.83 8.11 20.18; H145 4.55 6.84 18.99; H146 4.14 8.52 18.62; H147 2.30 8.50 20.30; H148 2.77 6.92 20.86", "the saddle": "Al6 3.59 3.10 16.13; Al7 1.08 4.74 16.17; Al10 3.41 6.09 16.18; N119 2.38 5.18 17.52; H124 0.98 7.74 17.61; H125 3.15 3.86 17.87; Ga127 1.61 6.29 18.83; C128 3.73 2.85 18.35; C129 3.46 3.30 19.79; H130 3.88 2.59 20.50; H131 3.91 4.28 19.97; H132 2.39 3.38 19.96; H133 3.27 1.87 18.20; H134 4.81 2.77 18.20; C135 -0.22 5.83 19.47; C136 -0.85 6.95 20.30; H137 -1.88 6.72 20.60; H138 -0.28 7.13 21.21; H139 -0.86 7.89 19.74; H140 -0.86 5.58 18.62; H141 -0.16 4.90 20.06; C142 2.83 7.32 20.00; C143 4.21 7.62 19.41; H144 4.90 8.05 20.15; H145 4.68 6.73 19.00; H146 4.14 8.36 18.60; H147 2.34 8.25 20.31; H148 2.94 6.73 20.92", "the path's end": "Al6 3.48 3.28 16.15; Al7 1.09 4.66 16.14; Al10 3.49 6.05 16.14; N119 2.68 4.69 17.35; H124 0.92 7.71 17.66; H125 3.22 1.18 18.82; Ga127 2.57 4.79 19.20; C128 4.13 1.00 19.40; C129 4.77 2.30 19.85; H130 5.69 2.13 20.42; H131 5.04 2.95 19.01; H132 4.10 2.86 20.51; H133 3.86 0.37 20.25; H134 4.82 0.41 18.78; C135 1.15 3.76 20.11; C136 -0.22 3.94 19.45; H137 -1.02 3.43 19.99; H138 -0.50 5.00 19.36; H139 -0.21 3.52 18.44; H140 1.42 2.69 20.10; H141 1.12 4.06 21.16; C142 3.74 6.06 20.16; C143 4.45 7.07 19.27; H144 5.08 7.77 19.83; H145 5.12 6.56 18.56; H146 3.74 7.67 18.70; H147 3.12 6.57 20.90; H148 4.47 5.48 20.74"}, "notes_on_the_results": {"doubts": ["Off the path, the search met a minimum at -1.78 eV in r²SCAN+rVV10, in which bonds have already changed (Ga127–C135 parted). So there may be an easier way, and no value counts from it.", "At the path's start Ga127–C128 parted already. No saddle was located for that, and one may lie higher.", "The barrier counts from a well 1.11 eV below the whole adsorbed gas, in which a ligand has passed to the surface (Al6–C128 formed). It isn't that of a direct exchange."]}, "run_times": ["relaxations with the learned potential PET-MAD and D3(BJ) (126 atoms): 55 s on 8 vCPUs (AMD EPYC).", "search for the step's paths with the learned potential PET-MAD and D3(BJ) (148 atoms): 3,909 s on 16 vCPUs (AMD EPYC).", "r²SCAN+rVV10 relaxation in our DFT code, with the learned potential PET-MAD choosing the steps, 5 runs (126 to 148 atoms): 69 to 541 s each on 16 vCPUs (AMD EPYC, Intel Xeon).", "r²SCAN+rVV10 single point in our DFT code, with a search for lower electronic states, 8 runs (126 to 148 atoms): 115 to 340 s each on 16 vCPUs (AMD EPYC, Intel Xeon).", "r²SCAN+rVV10 relaxation of a molecule in our DFT code, with the learned potential PET-MAD choosing the steps, 2 runs (8 to 22 atoms): 26 to 243 s each on 8 vCPUs (AMD EPYC, Intel Xeon).", "r²SCAN+rVV10 single point of a molecule in our DFT code, with a search for lower electronic states, 2 runs (8 to 22 atoms): 40 to 58 s each on 8 vCPUs (AMD EPYC 9755, Intel Xeon).", "r²SCAN+rVV10 search for saddles and their ends in our DFT code, with the learned potential PET-MAD choosing the steps, 3 runs (148 atoms): 2,749 to 7,548 s each on 16 vCPUs (AMD EPYC, Intel Xeon).", "rev-vdW-DF2 single point of a molecule in our DFT code, with a search for lower electronic states, 2 runs (8 to 22 atoms): 15 to 54 s each on 8 vCPUs (AMD EPYC, AMD EPYC 9755).", "RPBE single point of a molecule in our DFT code, with a search for lower electronic states, 2 runs (8 to 22 atoms): 11 to 28 s each on 8 vCPUs (AMD EPYC, Intel Xeon).", "HSE06-D3(BJ) single point of a molecule in our DFT code, with a search for lower electronic states (22 atoms): 69 s on 16 vCPUs (Intel Xeon).", "ωB97M-V single point of a molecule in our DFT code, with a search for lower electronic states (22 atoms): 74 s on 16 vCPUs (AMD EPYC).", "HSE06-D3(BJ) single point of a molecule in our DFT code, with a search for lower electronic states (8 atoms): 21 s on 8 vCPUs (AMD EPYC).", "ωB97M-V single point of a molecule in our DFT code, with a search for lower electronic states (8 atoms): 52 s on 8 vCPUs (AMD EPYC).", "rev-vdW-DF2 single point in our DFT code, with a search for lower electronic states, 2 runs (126 to 148 atoms): 84 to 105 s each on 16 vCPUs (AMD EPYC).", "RPBE single point in our DFT code, with a search for lower electronic states, 2 runs (126 to 148 atoms): 76 to 196 s each on 16 vCPUs (AMD EPYC, Intel Xeon).", "HSE06-D3(BJ) single point in our DFT code, with a search for lower electronic states (126 atoms): 22 s on one H200.", "ωB97M-V single point in our DFT code, with a search for lower electronic states (126 atoms): 57 s on one H200.", "rev-vdW-DF2 single points on 4 structures in our DFT code, with a search for lower electronic states (148 atoms): 483 s on 16 vCPUs (Intel Xeon 6975P-C).", "RPBE single points on 4 structures in our DFT code, with a search for lower electronic states (148 atoms): 917 s on 16 vCPUs (Intel Xeon).", "HSE06-D3(BJ) single points on 4 structures in our DFT code, with a search for lower electronic states (148 atoms): 80 s on one H100.", "ωB97M-V single points on 4 structures in our DFT code, with a search for lower electronic states (148 atoms): 290 s on one H100.", "r²SCAN+rVV10 force constants by finite differences in our DFT code, 6 runs (126 to 148 atoms): 452 to 3,689 s each on 16 vCPUs (AMD EPYC, Intel Xeon).", "r²SCAN+rVV10 force constants by finite differences in our DFT code, 2 runs (8 to 22 atoms): 119 to 1,940 s each on 8 vCPUs (AMD EPYC, Intel Xeon).", "HSE06-D3(BJ) single point in our DFT code, with a search for lower electronic states (148 atoms): 21 s on one H100.", "ωB97M-V single point in our DFT code, with a search for lower electronic states (148 atoms): 68 s on one H100."]}